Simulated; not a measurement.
{"defect": "interstitial H", "place": "2.4 Å into the Ge from interface 2, Ge(110) under GeO₂", "stack": "GeO₂ on Ge(110)", "series": ["interstitial H in a stack of GeO₂ on Ge(110), by its depth at interface 2, Ge(110) under GeO₂"], "model": "The clean cell has 202 atoms and is 11.4 × 12.0 Å in the plane. It repeats 16 Å of Ge and 12 Å of amorphous GeO₂, with no vacuum. In the plane the Ge has r²SCAN's lattice constant (a = 5.677 Å). The film is one small, fully bonded network of about 3.7 g/cm³, which stands in for the glass. The channel's atoms with one, two and three bonds to O number 10, 0 and 1 at interface 1, and 10, 0 and 1 at interface 2. The cell is one of 48 networks that were annealed by switching bonds under a model of springs, with four H atoms on chosen sorts of site. The learned potential PET-MAD relaxed the lowest, and r²SCAN chose among eight for a low energy, a clean gap, a small field in the channel and a usual density. The cell was aged until 47 anneals and pushes with PET-MAD proposed nothing that r²SCAN put 0.01 eV lower. r²SCAN then relaxed its atoms and its period. A real interface has many local structures, and this is only one.", "method": "Plane-wave PAW DFT in our DFT code, with waves that fade out about a cutoff of 510 eV and end at 561, the one k-point (¼, ¼, ¼) and 0.01 eV of Gaussian smearing. The meta-GGA r²SCAN and the screened hybrid HSE06 each relaxed all the atoms, at a fixed lattice. The learned potential PET-MAD, which knows no charge, relaxed 66 starts near this site and proposed 30 forms. Rough neutral single points, and then the relaxed states' orbitals, suggested which charges could be stable with the Fermi level between about -0.2 and 1.2 eV on HSE06's scale below. No charge past ±4 was tried, nor past ±2 in a cell that differs from the clean one only by an O atom or an added H. r²SCAN relaxed the likeliest forms, and some that were built by rule, with the charge +1, 0 or −1. In each charge that it held, it also relaxed any new form among the lowest two that another learned potential found from those forms and 32 or more distortions. That search had two rounds, whose starts and forms are counted together, repeats included. The second had more and other distortions, and handed up to twice as many forms to r²SCAN. HSE06 relaxed the lowest of them and further starts, with the charge +1, 0 or −1. Each charge's lowest state was then solved again, in every functional, with a free spin and a search for lower electronic states. A charge counts only if it stays at the defect. Its periodic images are removed by this study's own solution of Komsa and Pasquarello's model, with a Gaussian charge and a fitted dipole between layers of calculated permittivity, lined up at the far atoms. As a check, HSE06 relaxed each state again in a cell of twice the area, without that search. A layer's band edges are calculated apart, in the same functional on a k-mesh, and lined up by the potential at its inner atoms. They are the bulk material's, and lack a thin layer's confinement, though a monolayer's are those of the lone sheet. A crystal's have r²SCAN's shift from spin–orbit coupling, which nothing else has, and a glass's lie in the tails of its bands. No energy has vibrations or temperature.", "known_errors": "Against 10 measured levels of dangling bonds at Si and SiC under SiO₂, HSE06 was 0.58 eV off on average (28% of the gap). That failed our check, as it did no better between like cases than predicting no change. On Si its +1/0 levels were on average 0.31 eV too low (28%), and its 0/−1 levels 0.13 eV too high (12%). On SiC those of a C adatom over a second-layer C, which may not be the measured centre, were 2.01 eV too high (62%). Against 46 measured levels of main-group defects in bulk crystals, placed in the middle of such stacks' channels, HSE06 gave a value for 43, and was 0.13 eV off on average (7% of the gap). That missed our marks, but beat predicting no change between like cases. Against 24 measured levels of transition metals placed likewise, HSE06 was 0.18 eV off on average (13% of the gap). That passed our check. Against 9 measured levels in insulators, which are less surely assigned, HSE06 gave a value for 7, and was 0.54 eV off on average (8% of the insulator's calculated gap), mostly too low. That missed our marks, but beat predicting no change between like cases. Against 36 measured valence offsets at insulators, HSE06 was 0.73 eV off on average (36% of their size), mostly too low. That missed our marks, but beat predicting no change between like cases. HSE06's isotropic hyperfine couplings were a median of 22% from 9 measured ones. That missed our marks, but beat predicting no change between like cases. This stack's HSE06 barrier for holes from Ge into amorphous GeO₂, as a mean over its interfaces, is 0.70 eV (17%) under the median of 3 laboratories' measurements, which span 0.9 eV. A 4×4 k-mesh moved r²SCAN's formation energies of seven defects by up to 0.03 eV (about 1%) in a stack on Si that is 12 Å wide, and a Si vacancy's by 0.18 eV (about 5%) in one of 11 Å. The search for forms had one round unless the method says two, and it can miss a lower one, above all in a glass. After one round, a harder search put some charge over 0.1 eV lower in r²SCAN in 18 of 70 random defects, by 0.55 eV on average (19% of those formation energies) and up to 1.3. After two, a third round did so in 8 of 50 others, by 0.47 eV on average (23% of those formation energies) and up to 1.0. A state with fewer than two unpaired electrons had our DFT code's light search for lower electronic states, and its standard one lowered none of 180 such states. In 139 defects, VASP's r²SCAN levels on the same structures differed by 0.02 eV on average (0.8% of the first layer's HSE06 gap).", "notes": ["In charge 0 the atoms ended in different forms in HSE06 and r²SCAN, so part of their difference is one of structure.", "At a level outside the gap of Ge, one of the two charges would in time give its carrier to those bands. It stays at the defect here, since this thin cell's gap is wider or its own atoms hold it."], "conventions": "Edges, levels and orbitals count from each functional's own valence edge of Ge, where that layer comes nearest to the defect. A formation energy has the Fermi level there, and exchanges atoms with H₂ molecules. Atoms keep their numbers in the clean stack. The near atoms' places count from the defect's centre, with z across the layers. Each is at its periodic image nearest that, so a bond may cross the cell's edge. An IAO charge is an atom's charge in our DFT code's intrinsic atomic orbitals. A distortion includes any shift of whole layers against each other, which so small a cell can exaggerate.", "band_edges_eV": {"HSE06": {"Ge": {"valence": 0.0, "conduction": 0.67}, "amorphous GeO₂": {"valence": -3.41, "conduction": 1.78}}, "HISS": {"Ge": {"valence": 0.0, "conduction": 0.93}, "amorphous GeO₂": {"valence": -3.92, "conduction": 2.36}}, "TASK": {"Ge": {"valence": 0.0, "conduction": 0.73}, "amorphous GeO₂": {"valence": -2.99, "conduction": 2.24}}, "r²SCAN": {"Ge": {"valence": 0.0, "conduction": 0.26}, "amorphous GeO₂": {"valence": -2.74, "conduction": 1.2}}, "G₀W₀ from HSE06, in the bulk crystal, on HSE06's scale, with no like correction to the defect's levels": {"known_error": "G₀W₀'s edges aren't shown to be better than the hybrids'.", "Ge": {"valence": -0.51, "conduction": 0.27}}}, "lowest held charges as the Fermi level rises through the gap of Ge": {"HSE06": ["+1", "−1"], "HISS": ["+1", "−1"], "TASK": ["+1", "−1"], "r²SCAN": ["+1"]}, "charge_transition_levels": [{"charges": "+1/0", "eV": {"HSE06": 0.75, "HISS": 0.93, "TASK": 0.66, "r²SCAN": 0.5}, "against Ge": {"over the conduction edge": ["HSE06", "HISS", "r²SCAN"], "in the gap": ["TASK"]}, "in_HSE06": {"both_charges_can_be_the_lowest": false, "mass_weighted_distortion_angstrom_root_u": 4.9, "note": "The two charges differ in their bonds, so the distortion and any relaxation energy include that rebonding, which may have a barrier.", "from the edges of Ge, eV": {"over_valence": 0.75, "under_conduction": -0.09}, "from the edges of amorphous GeO₂, eV": {"over_valence": 4.16, "under_conduction": 1.03}, "at the fixed atoms of charge 0": {"vertical_level_eV": 0.24, "relaxation_energy_eV": 0.51}, "eV in a cell of twice the area": 0.75}}, {"charges": "+1/−1", "eV": {"HSE06": 0.43, "HISS": 0.63, "TASK": 0.33, "r²SCAN": 0.27}, "against Ge": {"in the gap": ["HSE06", "HISS", "TASK"], "over the conduction edge": ["r²SCAN"]}, "in_HSE06": {"both_charges_can_be_the_lowest": true, "mass_weighted_distortion_angstrom_root_u": 8.7, "note": "The two charges differ in their bonds, so the distortion and any relaxation energy include that rebonding, which may have a barrier.", "from the edges of Ge, eV": {"over_valence": 0.43, "under_conduction": 0.23}, "from the edges of amorphous GeO₂, eV": {"over_valence": 3.84, "under_conduction": 1.35}, "eV in a cell of twice the area": 0.44}}, {"charges": "0/−1", "eV": {"HSE06": 0.11, "HISS": 0.33, "TASK": 0.01, "r²SCAN": 0.03}, "against Ge": {"in the gap": ["HSE06", "HISS", "TASK", "r²SCAN"]}, "in_HSE06": {"both_charges_can_be_the_lowest": false, "mass_weighted_distortion_angstrom_root_u": 10.1, "note": "The two charges differ in their bonds, so the distortion and any relaxation energy include that rebonding, which may have a barrier.", "from the edges of Ge, eV": {"over_valence": 0.11, "under_conduction": 0.55}, "from the edges of amorphous GeO₂, eV": {"over_valence": 3.52, "under_conduction": 1.67}, "eV in a cell of twice the area": 0.12}}], "U = E(q+1) + E(q−1) − 2E(q), in eV, by q": {"0": {"HSE06": -0.64, "HISS": -0.6, "TASK": -0.65, "r²SCAN": -0.47}}, "charge_states": [{"charge": "+1", "formation_energy_eV": {"HSE06": 1.03, "HISS": 0.94, "r²SCAN": 1.15}, "in_HSE06": {"net_spin_moment_mu_B": 0, "atoms": [{"atom": "H203", "bonds_angstrom": {"Ge12": 1.667, "Ge20": 1.692}, "bond_angles_degrees": [137.1], "iao_charge": -0.1}, {"atom": "Ge12", "bonds_angstrom": {"H203": 1.667, "O136": 1.767, "Ge11": 2.423, "Ge10": 2.446}, "bond_angles_degrees": [95.0, 95.6, 97.6, 117.5, 119.1, 120.0], "iao_charge": 0.64, "iao_charge_in_the_clean_stack": 0.45}, {"atom": "Ge20", "bonds_angstrom": {"H203": 1.692, "Ge18": 2.456, "Ge28": 2.459, "Ge19": 2.462}, "bond_angles_degrees": [81.4, 105.9, 113.5, 113.6, 118.4, 118.6], "iao_charge": 0.2, "iao_charge_in_the_clean_stack": -0.02}], "new_bonds_angstrom": {"Ge12–H203": 1.67, "Ge20–H203": 1.69}, "broken_bonds_angstrom": {"Ge12–Ge20": 3.13}, "largest_move_of_a_host_atom_angstrom": {"within 5 Å": 0.43, "beyond": 0.07}, "included_correction_for_periodic_images_eV": 0.06, "near_atoms_angstrom": {"H203": [-0.05, 0.06, -0.1], "Ge20": [-1.48, 0.14, 0.8], "Ge12": [0.38, 0.14, -1.71], "O136": [-1.28, 0.09, -2.32], "Ge28": [0.13, 0.14, 2.66], "Ge10": [1.65, -1.95, -1.72], "Ge11": [1.58, 2.24, -1.62], "Ge18": [-2.71, -1.93, 0.31], "Ge33": [1.54, -1.88, 2.46], "Ge21": [2.96, -1.87, 0.42], "Ge19": [-2.79, 2.18, 0.4], "Ge36": [1.52, 2.17, 2.48], "Ge22": [2.91, 2.17, 0.46], "Ge24": [-1.18, -3.89, 0.43], "Ge109": [-1.93, 1.06, -3.62], "Ge2": [0.34, -4.03, -1.52], "Ge17": [4.32, 0.16, 0.65]}}, "change of HSE06's formation energy in a cell of twice the area, eV": 0.01, "higher_forms_without_the_electronic_search": {"HSE06": [{"eV_higher": 0.17, "net_spin_moment_mu_B": 0, "new_bonds_angstrom": {"Ge19–H203": 1.66, "Ge20–H203": 1.69}, "broken_bonds_angstrom": {"Ge19–Ge20": 3.3}}], "r²SCAN": [{"eV_higher": 0.1, "net_spin_moment_mu_B": 0, "new_bonds_angstrom": {"Ge6–H203": 1.7, "Ge15–H203": 1.63}, "broken_bonds_angstrom": {"Ge6–Ge15": 3.27}}, {"eV_higher": 0.16, "net_spin_moment_mu_B": 0, "new_bonds_angstrom": {"Ge19–H203": 1.66, "Ge20–H203": 1.68}, "broken_bonds_angstrom": {"Ge19–Ge20": 3.31}}, {"eV_higher": 0.19, "net_spin_moment_mu_B": 0, "new_bonds_angstrom": {"Ge22–H203": 1.66, "Ge36–H203": 1.68}, "broken_bonds_angstrom": {"Ge22–Ge36": 3.3}}, {"eV_higher": 0.23, "net_spin_moment_mu_B": 0, "new_bonds_angstrom": {"Ge20–H203": 1.67, "Ge28–H203": 1.68}, "broken_bonds_angstrom": {"Ge20–Ge28": 3.18}}, {"eV_higher": 0.27, "net_spin_moment_mu_B": 0, "new_bonds_angstrom": {"Ge26–H203": 1.65, "Ge36–H203": 1.66}, "broken_bonds_angstrom": {"Ge26–Ge36": 3.28}}]}}, {"charge": "0", "formation_energy_eV": {"HSE06": 1.78, "HISS": 1.87, "r²SCAN": 1.65}, "in_HSE06": {"net_spin_moment_mu_B": 1, "atoms": [{"atom": "H203", "bonds_angstrom": {"Ge12": 1.56}, "iao_charge": -0.1}, {"atom": "Ge20", "bonds_angstrom": {"Ge19": 2.42, "Ge18": 2.423, "Ge28": 2.437}, "bond_angles_degrees": [117.5, 121.1, 121.3], "iao_charge": 0.01, "iao_charge_in_the_clean_stack": -0.02}, {"atom": "Ge12", "bonds_angstrom": {"H203": 1.56, "O136": 1.787, "Ge11": 2.404, "Ge10": 2.415}, "bond_angles_degrees": [99.1, 99.2, 103.8, 115.0, 117.1, 117.8], "iao_charge": 0.53, "iao_charge_in_the_clean_stack": 0.45}], "new_bonds_angstrom": {"Ge12–H203": 1.56}, "broken_bonds_angstrom": {"Ge12–Ge20": 3.43}, "largest_move_of_a_host_atom_angstrom": {"within 5 Å": 0.75, "beyond": 0.12}, "hirshfeld_spins": {"Ge20": 0.37}, "hyperfine_couplings_MHz": [{"atom": "Ge20", "isotope": "Ge-73", "isotropic": -54.5, "principal_values": [-98.5, -32.8, -32.3]}, {"atom": "Ge12", "isotope": "Ge-73", "isotropic": -25.4, "principal_values": [-32.4, -21.9, -21.8]}, {"atom": "Ge18", "isotope": "Ge-73", "isotropic": -29.1, "principal_values": [-29.9, -28.9, -28.5]}, {"atom": "Ge28", "isotope": "Ge-73", "isotropic": -26.9, "principal_values": [-28.4, -26.3, -26.1]}], "localised_orbitals": [{"eV": 0.26, "spin": "up", "filling": 1.0, "share_on_the_near_atoms": 0.6, "largest_shares": {"Ge20": 0.31, "H203": 0.06}}], "included_correction_for_periodic_images_eV": 0.0, "near_atoms_angstrom": {"H203": [0.0, 0.0, 0.0], "Ge12": [0.37, 0.12, -1.51], "Ge20": [-1.79, 0.14, 1.15], "O136": [-1.27, 0.09, -2.21], "Ge28": [0.15, 0.15, 2.63], "Ge10": [1.64, -1.92, -1.76], "Ge11": [1.57, 2.2, -1.64], "Ge18": [-2.71, -1.93, 0.29], "Ge33": [1.55, -1.87, 2.43], "Ge21": [2.96, -1.88, 0.39], "Ge19": [-2.81, 2.21, 0.41], "Ge36": [1.53, 2.18, 2.46], "Ge22": [2.92, 2.18, 0.44], "Ge24": [-1.17, -3.89, 0.41], "Ge109": [-1.88, 1.03, -3.54], "Ge2": [0.36, -4.02, -1.53], "Ge17": [4.3, 0.16, 0.65]}}, "change of HSE06's formation energy in a cell of twice the area, eV": 0.01, "higher_forms_without_the_electronic_search": {"HSE06": [{"eV_higher": 0.19, "net_spin_moment_mu_B": 1, "new_bonds_angstrom": {"Ge33–H203": 1.64}, "broken_bonds_angstrom": {"Ge33–Ge42": 2.85}}], "r²SCAN": [{"eV_higher": 0.06, "net_spin_moment_mu_B": 1, "new_bonds_angstrom": {"Ge12–H203": 1.57}, "broken_bonds_angstrom": {"Ge12–Ge20": 3.38}}, {"eV_higher": 0.1, "net_spin_moment_mu_B": 1, "new_bonds_angstrom": {"Ge22–H203": 1.63}, "broken_bonds_angstrom": {"Ge17–Ge22": 2.82}}, {"eV_higher": 0.22, "net_spin_moment_mu_B": 1, "new_bonds_angstrom": {"Ge15–H203": 1.64}}, {"eV_higher": 0.29, "net_spin_moment_mu_B": 1, "new_bonds_angstrom": {"Ge20–H203": 1.67}}]}}, {"charge": "−1", "formation_energy_eV": {"HSE06": 1.9, "HISS": 2.2, "r²SCAN": 1.68}, "in_HSE06": {"net_spin_moment_mu_B": 0, "atoms": [{"atom": "H203", "bonds_angstrom": {"Ge33": 1.646}, "iao_charge": -0.17}, {"atom": "Ge33", "bonds_angstrom": {"H203": 1.646, "Ge34": 2.426, "Ge21": 2.431, "Ge28": 2.438}, "bond_angles_degrees": [86.0, 86.0, 87.2, 117.6, 120.1, 121.1], "iao_charge": 0.06, "iao_charge_in_the_clean_stack": 0.0}, {"atom": "Ge42", "bonds_angstrom": {"Ge47": 2.475, "Ge37": 2.479, "Ge58": 2.484}, "bond_angles_degrees": [101.4, 101.7, 101.9], "iao_charge": -0.15, "iao_charge_in_the_clean_stack": 0.0}], "new_bonds_angstrom": {"Ge33–H203": 1.65}, "broken_bonds_angstrom": {"Ge33–Ge42": 2.86}, "largest_move_of_a_host_atom_angstrom": {"within 5 Å": 0.66, "beyond": 0.1}, "included_correction_for_periodic_images_eV": 0.03, "near_atoms_angstrom": {"Ge12": [0.15, 0.12, -1.33], "Ge20": [-1.33, 0.18, 0.59], "H203": [0.24, -1.89, 0.58], "Ge28": [0.1, 0.18, 2.57], "O136": [-1.21, -0.04, -2.48], "Ge33": [1.2, -1.89, 1.92], "Ge10": [1.61, -1.85, -1.65], "Ge11": [1.48, 2.13, -1.56], "Ge18": [-2.67, -1.88, 0.34], "Ge19": [-2.79, 2.14, 0.42], "Ge21": [3.07, -1.89, 0.37], "Ge22": [2.91, 2.15, 0.47], "Ge36": [1.55, 2.15, 2.5], "Ge24": [-1.23, -3.92, 0.43], "Ge109": [-1.9, 1.04, -3.64], "Ge2": [0.33, -3.98, -1.48], "Ge17": [4.35, 0.17, 0.67], "Ge34": [0.09, -3.98, 2.49], "Ge42": [2.82, -1.88, 4.28], "Ge47": [4.36, 0.04, 4.54], "Ge58": [1.66, -1.88, 6.47], "Ge37": [4.37, -3.8, 4.51]}}, "change of HSE06's formation energy in a cell of twice the area, eV": 0.02, "higher_forms_without_the_electronic_search": {"HSE06": [{"eV_higher": 0.05, "net_spin_moment_mu_B": 0, "new_bonds_angstrom": {"Ge21–H203": 1.7}}], "r²SCAN": [{"eV_higher": 0.05, "net_spin_moment_mu_B": 0, "new_bonds_angstrom": {"Ge22–H203": 1.66}}, {"eV_higher": 0.14, "net_spin_moment_mu_B": 0, "new_bonds_angstrom": {"Ge36–H203": 1.63}, "broken_bonds_angstrom": {"Ge36–Ge46": 2.82}}, {"eV_higher": 0.17, "net_spin_moment_mu_B": 0, "new_bonds_angstrom": {"Ge20–H203": 1.64}}, {"eV_higher": 0.27, "net_spin_moment_mu_B": 0, "new_bonds_angstrom": {"Ge20–H203": 1.53}, "broken_bonds_angstrom": {"Ge12–Ge20": 3.96}}, {"eV_higher": 0.57, "net_spin_moment_mu_B": 0, "new_bonds_angstrom": {"Ge12–H203": 1.54}, "broken_bonds_angstrom": {"Ge12–Ge20": 3.81}}, {"eV_higher": 0.71, "net_spin_moment_mu_B": 0, "new_bonds_angstrom": {"Ge19–H203": 1.54}, "broken_bonds_angstrom": {"Ge19–Ge20": 3.94}}]}}], "agreement_of_the_functionals": {"formation_energies_of_one_sign": "3 of 3"}, "run_times": ["r²SCAN relaxation in our DFT code (202 atoms): 109 s on 16 vCPUs (AMD EPYC).", "search of the defect's forms with the learned potential PET-MAD, 2 runs (203 atoms): 175 to 248 s each on 16 vCPUs (Intel Xeon).", "r²SCAN single point with a search for lower states in our DFT code (202 atoms): 102 s on 32 vCPUs (AMD EPYC).", "r²SCAN rough single points on the proposed forms in our DFT code, 4 runs (203 atoms): 152 to 211 s each on 16 vCPUs (AMD EPYC 9755).", "r²SCAN relaxation in our DFT code, 31 runs (203 atoms): 12 to 23 s each on one H100.", "relaxations with a learned potential, and not DFT, 6 runs (203 atoms): 4 to 14 s each on one shared H100.", "r²SCAN single point with a search for lower states in our DFT code, 4 runs (203 atoms): 13 to 16 s each on one H100.", "HSE06 relaxation in our DFT code (202 atoms): 318 s on 32 vCPUs (AMD EPYC).", "HSE06 single point with a search for lower states in our DFT code (202 atoms): 50 s on one H200.", "HSE06 relaxation in our DFT code, 11 runs (203 to 405 atoms): 18 to 119 s each on one H100.", "HSE06 single point with a search for lower states in our DFT code, 4 runs (203 atoms): 45 to 51 s each on one H100.", "HISS single point with a search for lower states in our DFT code, 3 runs (203 atoms): 59 to 63 s each on one H100.", "HISS single point with a search for lower states in our DFT code (202 atoms): 68 s on one H200.", "TASK single point with a search for lower states in our DFT code, 3 runs (203 atoms): 13 to 17 s each on one H100.", "TASK single point with a search for lower states in our DFT code (202 atoms): 105 s on 32 vCPUs (AMD EPYC).", "HSE06 relaxation in our DFT code (404 atoms): 1,584 s on 60 vCPUs (AMD EPYC)."]}